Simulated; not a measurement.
{"formula": "SnGeTe2", "space_group": "Pm", "property": "barrier to an ion's migration", "of": {"ion": "Sn", "charge": 2, "mechanism": "vacancy", "path": "the easiest that leads in all three directions"}, "method": {"name": "r²SCAN+rVV10 in a supercell, on paths from nudged elastic bands in the learned potential PET-MAD", "program": "The DFT code, with UPET 0.3.1 and ASE 3.30 for the paths", "known_error": "For doubly charged ions in crystals without moments we have compared only four barriers with measurements, which plain r²SCAN missed by 0.1 to 0.3 eV, three of them too low."}, "notes": ["The barrier is the least energy, above the lowest form of one isolated vacancy, at which the hops that were found join into one network in three directions. The energy to make the vacancy, its binding to other defects, and zero-point motion are left out.", "The potential's own figures and the size corrections come from structures that the learned potential PET-MAD relaxed and DFT didn't. The potential was trained on r²SCAN, and has no notion of charge.", "Each energy has its own size correction, for the strain between the defect and its periodic copies, which the potential finds in a cell of 288 atoms. By a sum over point charges, the charge's interaction with its copies makes the barrier too high by about 0.9 eV divided by the static permittivity, which wasn't calculated.", "The search follows a limited number of forms and hops, and can miss a lower path.", "Fixed settings of the search for hops, unless a run says otherwise: BFGS relaxes the defect's forms to 0.015 eV/Å or for 150 steps, whichever comes first. Each hop is first relaxed halfway along, in up to 5 of the roomiest ways past the atoms in between. Only hops that may bear on a barrier, and a few more, get a band, by one of those ways. Another way gets one only if its middle lies below that band's top, so a lower way can be missed. A band starts with 5 to 9 images between its ends, and has springs of 1 eV/Å² and the improved tangent. FIRE moves it to 0.3 eV/Å or for 25 steps, and then, with its top image climbing and looser limits for the others, to 0.04 eV/Å or for 80 steps. A band that passes a resting place is split there. A top image that hasn't settled is then moved on its own, by BFGS. A hop is given up if its ends relax to other places, if over 0.12 eV/Å is left on its top image, or if an atom jumps over 2.2 Å between images. In a larger cell BFGS relaxes each form and saddle to 0.01 eV/Å or for 110 steps, with a saddle kept from moving along its band. Any band still running 120 minutes into the search is stopped, and so is any relaxation at 180 minutes.", "Fixed settings of DFT's correction of a hop: it takes up to 10 quasi-Newton steps, which start from the potential's force constants and move no atom over 0.2 Å. They end once the next is predicted to change the energy by under 0.02 eV, or 0.06 after the last that is allowed, and that change is added. A saddle whose first forces reach 0.15 eV/Å (rms) is also tested by a step off it, if any step is left.", "The values leave out spin–orbit coupling.", "The remaining notes are on the crystal's structure and ground state.", "With spin–orbit coupling a gap in r²SCAN+rVV10 is usually too narrow, so it needn't be nearer the real one than the gap without."], "caution": "Some of these results are doubtful; see the notes after them.", "values": {"barrier_in_all_three_directions_by_its_own_sites_alone_eV": 1.91, "hops_calculated_in_DFT": [{"between": "two Sn sites", "length_Å": 4.48, "direction": "along a", "saddle_above_the_lowest_form_eV": 1.66}, {"between": "two Sn sites", "length_Å": 6.23, "direction": "along c", "saddle_above_the_lowest_form_eV": 1.91}], "neighbours_of_the_moving_ion": {"at_the_limiting_saddle": "1 Te at 2.68 Å and 2 Ge at 2.73 to 2.78 Å", "nearest_other_atom_there": "Te at 3.28 Å", "nearest_Te_when_it_is_on_its_lattice_site": "6 at 3.03 to 3.22 Å"}, "size_correction_in_the_barrier_eV": -0.34, "by_the_learned_potential_alone": {"barrier_in_all_three_directions_by_its_own_sites_alone_eV": 1.75, "energies_along_the_limiting_hop_without_size_correction_eV": [0.0, 0.5, 1.5, 1.78, 1.91, 2.09, 1.83, 1.62, 1.47, 0.69, 0.0], "limiting_hop_bows_by_Å": 1.7}}, "structure": {"cell": {"a": 4.478, "b": 4.32, "c": 6.234, "beta": 92.43}, "sites": [["Sn", "1a", 0, 0, 0], ["Ge", "1b", 0.4589, 0.5, 0.5198], ["Te", "1a", 0.0429, 0, 0.4858], ["Te", "1b", 0.5253, 0.5, 0.9706]], "relaxed_in": "r²SCAN+rVV10", "starting_structure": "an ordered model of a disordered alloy, made by putting other elements into a structure from the Materials Project or the Crystallography Open Database and relaxing it with the learned potential PET-OMat"}, "ground_state": {"method": "r²SCAN+rVV10", "program": "dft", "energy_above_hull_meV_per_atom": 34, "magnetic_order": "none"}, "notes_on_the_results": {"notes": ["Only hops between Sn's own sites were tried, and the limiting one is 6.23 Å long, while Ge has like sites 4.29 Å from them. A path by way of those is probably lower, so this needn't be Sn's real barrier. In three zinc-blende alloys, an ion's barrier by such long hops was 1.7 to 2.3 times that by short ones, at a composition where it had most of the sites.", "The supercell has 48 atoms and repeats every 11.7 Å, with the crystal's lattice held. The vacancy is made by removing Sn²⁺, against a uniform background charge, so no polaron goes with it. The crystal's gap is too narrow to tell whether the vacancy keeps that charge, or passes some of it to the bands.", "The path also needs 1 other kind of hop, with a lower saddle, which this calculation left to the potential. The search tries no hop longer than 6.3 Å, and the 1.91 eV hop is nearly that long, so it may have missed a lower path.", "On the potential's vacancy and saddle, r²SCAN+rVV10 found forces of 0.12 eV/Å (rms). Relaxing them in r²SCAN+rVV10 moved atoms by up to 0.13 Å. That took 1 step for the vacancy and 1 step for the saddle.", "Of 4 candidate hops, the potential has a finished band for each. With no correction for the cell's size, it has the limiting hop's top at 2.09 eV. The lowest hops that this calculation left to the potential are one of 4.32 Å along b, with its top at 1.31 eV; one of 6.22 Å along ⟨110⟩, at 2.22 eV by a path that bows 2.1 Å.", "The easiest path, which crosses the crystal along b, takes 1.64 eV, by a calculation that rests partly on structures which only the potential relaxed.", "To the potential this lattice is squeezed, with a mean pressure of 0.8 GPa, which can shift its own values.", "In the supercell the potential has 1.31 eV for the saddle that limits its own easiest path, and on the same structures, with no atom moved, a second potential, PET-OMat, has 1.24 eV.", "The remaining notes are on the crystal's structure and ground state.", "In r²SCAN+rVV10, a gap as narrow as this crystal's is often half the real one, or less."]}, "run_times": {"this_property": ["The learned potential PET-MAD, relaxations and nudged elastic bands for a vacancy's hops, then single points of the smaller cell in PET-OMat (47 atoms, at least 4 paths, minima and saddles relaxed again with 287 atoms): 3.6 min on 16 vCPUs (Intel Xeon).", "The learned potential PET-MAD, finite-difference Hessian to precondition DFT's steps, 3 runs (47 atoms): 19 to 45 s each on 4 vCPUs (AMD EPYC), summing to 85 s.", "r²SCAN+rVV10 single point, 6 runs (47 atoms, 4 k-points, charged cell): 16 to 22 s each on 16 vCPUs (AMD EPYC), summing to 1.8 min.", "Together these used 92 vCPU-minutes."]}}